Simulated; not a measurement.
{"formula": "CsGeBr2F", "space_group": "Cm", "property": "orbital make-up of the electronic states", "method": {"name": "r²SCAN+rVV10, with Löwdin's projections of the states", "program": "our DFT code", "known_error": "In our tests on 61 crystals, our DFT code and VASP agreed within 0.05 eV on a centre and 1 point on a share nine times in ten, but another choice of orbitals often changes a share by 10 to 60% of itself, and typically moves a centre by 0.1 eV, or by 0.3 for an early metal's d and 0.7 for a metal's p."}, "notes": ["Our DFT code projects the states on free atoms' orbitals, made orthogonal by Löwdin's method, and our own script averages over energy, so counts and shares are approximate.", "A shell's centre is the mean energy of the middle 80% of its filled states, over all its element's atoms, and its marks are the means around their 10% and 90% points. Its count includes its share of the bonds, so a formally empty shell has one too.", "What a shell has below the lowest energy that is counted, as in the 2s bands of N, O and F, is left out, so its count can be short.", "Energies are from the valence-band top, and states are counted down to −12 eV, or −17 for Cs 5p and Ge 4s. A shell may have gaps between its marks, so its centre is a mean and needn't be a level. Weight in a distant band can pull a mark far out, and the centre too.", "The shares of the highest filled and the lowest empty state are means over any states that are degenerate with them. Those within 0.3 eV can differ, since a flatter band nearby can outweigh that state.", "The rest of the states lies in shells that aren't named, such as most elements' outer s, or in no orbital, as between the atoms. Most metals' empty p shells aren't projected on, so their neighbours' counts and shares take in part of that weight.", "The empty d shell of Cs isn't projected on, so the other atoms' shares take in part of that weight.", "These states are calculated without spin–orbit coupling, which would split Br 4p and Cs 5p.", "The remaining notes are on the crystal's structure and ground state.", "The gap of a halide in r²SCAN+rVV10 is typically 25 to 35% too narrow, by our tests."], "structure": {"cell": {"a": 8.199, "b": 8.002, "c": 4.772, "beta": 88.32}, "sites": [["Cs", "2a", 0, 0, 0], ["Ge", "2a", 0.4723, 0, 0.5136], ["Br", "4b", 0.2559, 0.2417, 0.4996], ["F", "2a", 0.4663, 0, 0.8924]], "relaxed_in": "r²SCAN+rVV10", "starting_structure": "a calculated one, made by putting other elements into a structure from the Materials Project or the Crystallography Open Database and relaxing it with the learned potential PET-OMat"}, "values": {"filled_shells": {"Cs 5p": {"electrons_per_atom": 6.0, "centre_eV": -8.14, "lower_mark_eV": -8.3, "upper_mark_eV": -8.1}, "Ge 4s": {"electrons_per_atom": 1.8, "centre_eV": -6.06, "lower_mark_eV": -9.2, "upper_mark_eV": -1.0}, "Ge 4p": {"electrons_per_atom": 1.3, "centre_eV": -3.92, "lower_mark_eV": -5.4, "upper_mark_eV": -1.2}, "Br 4p": {"electrons_per_atom": 5.5, "centre_eV": -2.76, "lower_mark_eV": -4.7, "upper_mark_eV": -1.9}, "F 2p": {"electrons_per_atom": 5.6, "centre_eV": -5.03, "lower_mark_eV": -7.4, "upper_mark_eV": -3.5}}, "shares_within_0.3_eV_of_the_valence_band_top_percent": {"Br 4p": 44, "Ge 4s": 30, "Ge 4p": 19, "F 2p": 5, "the rest": 2}, "shares_within_0.3_eV_of_the_conduction_band_bottom_percent": {"Ge 4p": 77, "Br 4p": 6, "F 2p": 4, "Ge 4s": 1, "the rest": 12}, "shares_of_the_highest_filled_state_percent": {"Br 4p": 44, "Ge 4s": 31, "Ge 4p": 19, "F 2p": 5, "the rest": 1}, "shares_of_the_lowest_empty_state_percent": {"Ge 4p": 80, "Br 4p": 5, "F 2p": 3, "Ge 4s": 1, "the rest": 11}}, "ground_state": {"method": "r²SCAN+rVV10", "program": "our DFT code", "energy_above_hull_meV_per_atom": 63, "magnetic_order": "none"}, "notes_on_the_results": {"notes": ["The highest energy at which Cs 5p holds most of the states is −8.00 eV, with no empty range between that and the next filled states."]}, "run_times": {"this_property": ["Our DFT code, r²SCAN+rVV10 single point with density of states (5 atoms, 150 k-points, 1,200-point k-mesh for the density of states): 16 s on 16 vCPUs (Intel Xeon)."]}}